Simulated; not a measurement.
{"formula": "La3AlTiS7", "space_group": "P6_3", "property": "refractive index and optical absorption", "method": {"name": "r²SCAN by independent particles, moved to HSE06's gap, without excitons, local fields, phonons or spin–orbit coupling", "program": "dft", "known_error": "We have no test on magnets, and in our tests on 54 other crystals with direct gaps over 1.2 eV, it missed the refractive index measured below the gap by 3% on average."}, "notes": ["HSE06 can hold up moments and open a false gap in a compound that is really a metal, as many with one d electron or a mixed valence are.", "The onsets share the error of HSE06's gap. In our tests on 44 magnetic insulators of 3d metals, HSE06 missed the measured gap, mostly an edge of absorption, by 0.7 eV on average, and was usually too wide.", "Coordinates of k are in the reciprocal axes of the conventional cell.", "The remaining notes are on the crystal's structure and ground state.", "r²SCAN can choose the wrong magnetic order, or give one to a crystal that really has none."], "caution": "Some of these results are doubtful; see the notes after them.", "structure": {"cell": {"a": 10.115, "c": 6.29}, "sites": [["La", "6c", 0.1485, 0.3773, 0], ["Al", "2b", "1/3", "2/3", 0.424], ["Ti", "2a", 0, 0, 0.324], ["S", "2b", "1/3", "2/3", 0.7794], ["S", "6c", 0.0921, 0.2276, 0.5766], ["S", "6c", 0.0994, 0.5765, 0.2812]], "relaxed_in": "r²SCAN", "starting_structure": "a calculated one from the Materials Project"}, "values": {"refractive_index_at_long_wavelengths": 2.83, "electronic_permittivity": 7.99, "refractive_index_at_589_nm": 2.42, "refractive_index_at_589_nm_by_polarisation": {"across c": 2.71, "along c": 1.69}, "birefringence_at_long_wavelengths": 0.871, "birefringence_at_589_nm": 1.064, "abbe_number": null, "onset_of_direct_absorption_at_1_per_μm_eV": 1.3, "onset_above_band_gap_eV": 0.05, "onset_of_direct_absorption_at_10_per_μm_eV": 1.3, "direct_absorption_at_589_nm_per_μm": 0.36, "efficiency_of_an_ideal_solar_cell_0.5_μm_thick_by_direct_absorption_percent": 25.9}, "ground_state": {"method": "r²SCAN", "program": "dft", "energy_above_hull_meV_per_atom": 0, "magnetic_order": "ferromagnetic", "kind_of_order_is_decided_in_this_method": false}, "notes_on_the_results": {"notes": ["Every transition is moved up by 1.03 eV, which makes the least direct gap 1.30 eV, as in HSE06. The band gap in HSE06 is 1.25 eV, and without phonons nothing is absorbed between the two.", "The transition across r²SCAN's least direct gap, at a point near k = (0.46, 0.02, 0.37), is weak: its Kane energy 2|p|²/m is 0.38 eV, as a mean over polarisations (0.00 across c and 1.1 along c). No transition at that point up to 3.0 eV higher has a mean Kane energy of 1 eV. But absorption is strong just above that gap, so the transition across the least direct gap doesn't describe the edge.", "Some polarisation reaches 1 per μm at 1.30 eV, and at 1.41 eV all of them do, a spread of 0.11 eV. By axis, it is first reached at 1.38 eV across c and 1.30 eV along c.", "Up to 8 eV, the mean ε₂, smoothed, has peaks of 2.8 at 2.9 eV and 9.2 at 7.4 eV.", "Light of 589 nm lies above the direct gap, so the index there is the real part of a complex one, which we haven't tested and which can change fast with the wavelength. The mean index rises by 0.5323 from 656 to 486 nm, for an Abbe number of 2.7, which doesn't count, since the crystal absorbs at or near those wavelengths.", "Sunlight (AM1.5G) offers 37.6 mA/cm² above the band gap of 1.25 eV, of which a film 500 nm thick on a mirror, with no reflection at its front, absorbs 29.7 by direct transitions. With only the radiative loss of a perfect absorber with that gap, a film's efficiency would be 25.9%. That is as uncertain as the absorption near the edge.", "The shift exceeds the gap that it corrects, so the strength of the absorption near the edge is uncertain. Where that absorption is strong, the index is uncertain too, even at long wavelengths. In a magnet one shift for all transitions is crude, and those within an ion's own shell, which colour many such crystals, are missing. Its magnetic order, with its orbitals, has less symmetry than the given structure, and so adds to any difference between polarisations. Domains, or warmth, would average that part out. r²SCAN misplaces the f levels of La, so the transitions from or to them are unreliable.", "The order of its spins splits polarisations that the given structure makes alike, so the spread of the onsets is unsure, and the birefringence may owe something to that order.", "The remaining notes are on the crystal's structure and ground state.", "The crystal's relaxation moved far from the starting structure.", "The magnetic order is undecided, since the lowest states are too close to rank with confidence.", "A distortion to a lower symmetry strains the crystal by up to 0.5% and shifts atoms by up to 0.05 Å, which is averaged out in the structure that is given.", "Calculated moments can open a gap as narrow as this crystal's in one that is really a metal, as r²SCAN's do in TaSe₂, though a real gap may also be wider."]}, "run_times": {"this_property": ["HSE06 single point with band energies (24 atoms, 12 k-points, bands at 5 k-points, spin-polarised): 2.7 min on 16 vCPUs (AMD EPYC).", "r²SCAN single point with independent-particle optics, 2 runs (24 atoms, 80 k-points, spin-polarised): 1.9 min (1 k-point for the optics, 112 empty bands) and 45 min (185 empty bands) on 16 vCPUs (AMD EPYC).", "Together these used 13 vCPU-hours."]}}